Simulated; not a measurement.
{"formula": "Li3P7", "space_group": "P2_12_12_1", "property": "point defect", "of": {"defect": "Se on P's site", "site": ["P", "4a", 0.0334, 0.9298, 0.2343]}, "method": {"name": "HSE06 supercell at one k-point, with the atoms held where r²SCAN left them after a search in PBEsol, and corrected for its size", "program": "VASP 6.6.1, with our DFT code for the band gap and the permittivities, and pydefect 0.10.1 for the correction"}, "notes": ["Only the nearest neighbours are listed, so longer bonds may be left out.", "The remaining notes are on the crystal's structure and ground state.", "The gap in r²SCAN is typically 20 to 30% too narrow, by our tests."], "caution": "Some of these results are doubtful; see the notes after them.", "structure": {"cell": {"a": 7.625, "b": 9.831, "c": 10.536}, "sites": [["Li", "4a", 0.0703, 0.0255, 0.0147], ["Li", "4a", 0.0977, 0.801, 0.8093], ["Li", "4a", 0.1508, 0.6929, 0.3161], ["P", "4a", 0.0334, 0.9298, 0.2343], ["P", "4a", 0.0339, 0.9436, 0.566], ["P", "4a", 0.0945, 0.6334, 0.0048], ["P", "4a", 0.1265, 0.2816, 0.0046], ["P", "4a", 0.1366, 0.0483, 0.3882], ["P", "4a", 0.1841, 0.4287, 0.6178], ["P", "4a", 0.218, 0.3747, 0.1805]], "relaxed_in": "r²SCAN", "starting_structure": "a calculated one from the Materials Project"}, "values": {"host_band_gap_eV": 2.54, "stable_charges": [1, -1], "further_charges_may_be_stable": true, "transition_levels": [{"charges": "+1/-1", "above_valence_band_eV": 1.48, "below_conduction_band_eV": 1.06}]}, "ground_state": {"method": "r²SCAN", "program": "our DFT code", "energy_above_hull_meV_per_atom": 3, "magnetic_order": "none"}, "notes_on_the_results": {"notes": ["Charges from +1 to −1 were calculated, in a supercell of 80 atoms whose images lie 12.4 Å apart. There, at one mean-value k-point, away from Γ, VASP relaxed 14 defect structures with PBEsol, and then, with r²SCAN, the best at each charge that the defect held. A relaxation stops, often at its first step in the second functional, once it is predicted to gain under 4 meV more in the first or 8 meV in the second, and that gain is counted. One that runs out of steps may have up to 50 meV left. The size correction (after Kumagai and Oba) uses a static permittivity of 9.1 to 10.4 by axis. Of three sites it is on the one that is lowest at a charge of +1, by 0.59 and 1.04 eV in PBEsol. Its other charges were started only there, and on another site its levels may differ. Of the seven sites that P has, only three were calculated.", "VASP then ran HSE06 on three of the defect's structures and on the perfect cell, with the atoms held. Those are the states that were stable in r²SCAN or might become so, and the hybrid hasn't tested any other charge. The valence-band top is the perfect cell's highest level, moved by r²SCAN's step from its k-point to the true top, and the gap of 2.5 eV is HSE06's by our DFT code.", "As the Fermi level rises through the gap, the defect's charge goes from +1 to −1. (+1/−1) lies 1.48 eV above the valence-band top and 1.06 eV below the conduction-band bottom. It takes more than one electron at once, but there the charge 0 lies 0.08 eV higher, so near that a negative U isn't shown.", "Counting from the valence-band top, the study from r²SCAN's energies, in the same gap, has (+1/0) at 1.46 eV; (0/−1) at 1.50 eV.", "At a charge of +1, it has 2 P at 2.25 to 2.34 Å and 2 Li at 2.65 to 2.72 Å, where P had 2 P at 2.15 to 2.18 Å and 2 Li at 2.51 to 2.64 Å. At a charge of −1, it has 1 P at 2.29 Å and 3 Li at 2.58 to 2.67 Å, where P had 2 P at 2.15 to 2.18 Å and 2 Li at 2.51 to 2.64 Å (of which 1 P is now 3.47 Å away), and lies 1.2 Å off the site.", "HSE06 often makes so wide a gap too narrow, by a few tenths of an eV or, in the widest, by over 2 eV, so levels may lie further from one edge or both than is given, and one just inside the true gap may be missed."], "on_the_method": {"known_error": "Twenty donors' levels were 0.13 eV from measured ones on average, but the eight deeper than 0.1 eV were 0.3 off and the worst 1.2."}}, "run_times": {"this_property": ["Our DFT code, r²SCAN single point (40 atoms, 3×3×3 k-mesh): 8 s on 16 vCPUs (AMD EPYC).", "Our DFT code, HSE06 single point with band energies (40 atoms, 3×3×3 k-mesh, bands at 3 k-points): 4.7 min on 32 vCPUs (AMD EPYC).", "Our DFT code, r²SCAN single point with band energies (40 atoms, 36 k-points, bands at 4 k-points): 13 s on 16 vCPUs (AMD EPYC).", "Our DFT code, r²SCAN DFPT Γ-point phonons, permittivity and Born charges with their ground state (40 atoms, 24 k-points, further k-points of its own for the field's response): 3.8 min on 16 vCPUs (AMD EPYC).", "pydefect, finite-size charge corrections, 15 runs: 2 to 3 s each on 4 vCPUs (AMD EPYC), summing to 33 s.", "Its runs, timed or not, include those on the perfect crystal, and the semilocal search for the defect's structures."]}}